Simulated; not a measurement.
{"formula": "BaTi2O5", "space_group": "C2", "property": "a calculation that gave no result", "of": {"calculation": "a search for hops in a learned potential", "settings": {"ion": "O", "by": "interstitial"}}, "method": {"name": "a search for hops in a learned potential, for the crystal as relaxed in r²SCAN", "program": "UPET 0.3.1, and the DFT code"}, "notes": ["The remaining notes are on the crystal's structure and ground state.", "The gap in r²SCAN is typically 20 to 30% too narrow, by our tests."], "structure": {"cell": {"a": 16.902, "b": 3.926, "c": 9.475, "beta": 102.98}, "sites": [["Ba", "2a", 0, 0, 0], ["Ba", "4c", 0.1317, 0.9979, 0.4836], ["Ti", "4c", 0.0387, 0.4714, 0.7095], ["Ti", "4c", 0.1665, 0.5054, 0.1955], ["Ti", "4c", 0.2064, 0.5098, 0.8729], ["O", "2b", 0, 0.51, 0.5], ["O", "4c", 0.035, 0.0162, 0.7093], ["O", "4c", 0.0577, 0.5111, 0.2111], ["O", "4c", 0.1084, 0.5051, 0.9263], ["O", "4c", 0.1525, 0.5059, 0.6858], ["O", "4c", 0.1753, 0.0065, 0.1627], ["O", "4c", 0.2109, 0.5032, 0.3776], ["O", "4c", 0.2352, 0.0073, 0.8991]], "relaxed_in": "r²SCAN", "starting_structure": "a measured one from the Crystallography Open Database"}, "ground_state": {"method": "r²SCAN", "program": "dft", "energy_above_hull_meV_per_atom": 5, "magnetic_order": "none"}, "notes_on_the_results": {"notes": ["No barrier is given for interstitial O, since the search in the learned potential failed to reach the saddle of a hop that may decide the barrier, and a second search, in PET-OMat, gave no sound path either. So DFT had no sound path to calculate. The search ran in the learned potential PET-MAD, in a supercell of 72 atoms that repeats every 9.5 Å, with the crystal's lattice held. The interstitial and its saddles were then relaxed again in a cell of 288 atoms (15.1 Å), whose energies are given. The potential has no notion of charge. The interstitial can rest in several forms. Form A is at (0.40, 0.19, 0.11), with 2 Ti at 2.02 to 2.08 Å and 1 O at 1.46 Å. Form B, which is 0.03 eV higher, is at (0.10, 0.32, 0.90), with 2 Ti at 2.02 to 2.08 Å and 1 O at 1.46 Å. Form C, which is 0.01 eV higher, is at (0.00, 0.36, 0.45), with 1 Ti at 1.93 Å and 1 O at 1.45 Å. Form D, which is 0.04 eV higher, is at (0.05, 0.52, 0.44), with 1 Ti at 1.91 Å and 1 O at 1.44 Å. Form E, which is 0.04 eV higher, is at (0.00, 0.67, 0.45), with 1 Ti at 1.93 Å and 1 O at 1.44 Å. Form H, which is 0.24 eV higher, is at (0.02, 0.10, 0.27), with 1 Ti at 1.88 Å and 1 O at 1.45 Å. Form F is 0.23 eV higher and G is 0.29 eV higher. Energies are counted from the interstitial's lowest form. The interstitial's lowest hops are one from form D to form D, in which 2 atoms move together, by 1.04 and 1.04 Å, with its saddle at 0.04 eV; one from form D to form E, in which 2 atoms move together, by 1.04 and 0.78 Å, at 0.14 eV (0.30 in the smaller cell); one from form C to form D, of 1.04 Å, at 0.14 eV (0.30 in the smaller cell); one from form C to form C, of 0.74 Å in the bc plane, at 0.15 eV (0.30 in the smaller cell); one from form E to form E, in which 2 atoms move together, by 0.78 and 0.78 Å, at 0.15 eV (0.31 in the smaller cell). Of 80 candidate hops, 18 were followed to a saddle. As the potential relaxes them, without DFT, the hops that it followed to a saddle cross the crystal along b at 0.69 eV, which is at best an upper limit. That figure doesn't count as a value. Halfway along, and roughly relaxed by the potential in the smaller cell, one hop whose saddle wasn't reached lies at 1.27 eV. The search broke down there, so that is no result. Its band had its highest image at 2.89 eV when given up, which is no result either. The search was then repeated with PET-OMat as the potential. As the potential relaxes them, without DFT, the hops that it followed to a saddle cross the crystal along b at 0.67 eV, which fails a check and may be far off. That figure doesn't count as a value. Halfway along, and roughly relaxed by the potential in the smaller cell, 3 hops whose saddles weren't reached lie at 0.17 eV, 0.26 eV and 0.31 eV. The search broke down there, so that is no result. 2 of their bands had their highest images at 26.16 eV and 41.69 eV when given up, which is no result either. Every barrier, place, length and energy here, but the perfect crystal's, comes from structures that the learned potential relaxed and DFT didn't. Fixed settings of the search for hops, unless a run says otherwise: BFGS relaxes the defect's forms to 0.015 eV/Å or for 150 steps, whichever comes first. Each hop is first relaxed halfway along, in up to 5 of the roomiest ways past the atoms in between. Only hops that may bear on a barrier, and a few more, get a band, by one of those ways. Another way gets one only if its middle lies below that band's top, so a lower way can be missed. A band starts with 5 to 9 images between its ends, and has springs of 1 eV/Å² and the improved tangent. FIRE moves it to 0.3 eV/Å or for 25 steps, and then, with its top image climbing and looser limits for the others, to 0.04 eV/Å or for 80 steps. A band that passes a resting place is split there. A top image that hasn't settled is then moved on its own, by BFGS. A hop is given up if its ends relax to other places, if over 0.12 eV/Å is left on its top image, or if an atom jumps over 2.2 Å between images. In a larger cell BFGS relaxes each form and saddle to 0.01 eV/Å or for 110 steps, with a saddle kept from moving along its band. Any band still running 120 minutes into the search is stopped, and so is any relaxation at 180 minutes. Within one search, any second potential only recalculates the energies, with no atom moved, and its figures aren't given here."]}, "run_times": {"this_calculation": ["The learned potential PET-MAD, relaxations and nudged elastic bands for an interstitial's hops, then single points of the smaller cell in PET-OMat (73 atoms, at least 18 paths, minima and saddles relaxed again with 289 atoms): 2.1 h on 16 vCPUs (AMD EPYC).", "The learned potential PET-OMat, relaxations and nudged elastic bands for an interstitial's hops, then single points of the smaller cell in PET-MAD (73 atoms, at least 26 paths, minima and saddles relaxed again with 289 atoms): 99 min on 16 vCPUs (AMD EPYC).", "Together these used 60 vCPU-hours."]}}